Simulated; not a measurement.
{"formula": "NiSb2", "space_group": "Pnnm", "property": "surface energy and work function", "of": {"face": "(1 0 0)", "termination": "half a plane of Ni, with Sb at 1.14 Å beneath it as cut"}, "method": {"name": "r²SCAN on a slab", "program": "dft", "known_error": "In our r²SCAN tests, work functions were 0.2 eV too low on average and up to 0.7 (37 faces of 16 crystals), and five elements' mean surface energies within 21% of measurement; compounds' are untested."}, "notes": ["The slab has no spin, so any moment that Ni would take up at the face is left out.", "The surface stress is rough: in our test on one face of a metal, it went from 0.8 to 1.9 N/m with the mesh and the thickness.", "The cut leaves half of one plane on each side, and a face that ends in a whole plane can have very different values.", "The cut breaks 12.2 Ni–Sb (2.54 to 2.58 Å) and 4.1 Sb–Sb (2.89 Å) bonds per nm², for the two new faces together.", "The slab is bare and stoichiometric. A learned potential (PET-OMat) chose its cut and starting positions, from which r²SCAN relaxed it. A reconstruction may have been missed, and no other thickness was tried.", "The values leave out spin–orbit coupling."], "caution": "Some of these results are doubtful; see the notes after them.", "structure": {"cell": {"a": 5.164, "b": 6.31, "c": 3.891}, "sites": [["Ni", "2a", 0, 0, 0], ["Sb", "4g", 0.2209, 0.3598, 0]], "relaxed_in": "r²SCAN", "starting_structure": "a measured one from the Crystallography Open Database", "slab": {"atoms": 36, "thickness_A": 15.5, "surface_cell": {"a": 7.41, "b": 7.41, "gamma": 63.3}}}, "values": {"surface_energy_J_per_m2": 0.81, "work_function_eV": 4.51, "tensile_surface_stress_averaged_over_directions_N_per_m": 0.9, "outer_atoms_move_out_from_slab_middle_A": {"Ni": -0.64}}, "ground_state": {"method": "r²SCAN", "program": "dft", "energy_above_hull_meV_per_atom": 0, "magnetic_order": "none"}, "notes_on_the_results": {"notes": ["Relaxing forms new Ni–Sb bonds of 2.64 Å in place of severed ones.", "It moves Sb atoms by up to 1.1 Å, so the values are of a face that has rearranged, and may no longer end as it was cut."]}, "run_times": {"this_property": ["The learned potential PET-OMat, first guess at the structure, which DFT may not use (6 atoms): 12 s on 4 vCPUs (AMD EPYC).", "The learned potential PET-OMat, screening and relaxations of candidate slabs, 3 runs (at most 112 atoms): from 25 s (1 face) to 2.2 min (14 faces) on 16 vCPUs, summing to 3.0 min.", "r²SCAN relaxation in a fixed cell, 3 runs (cell with vacuum): from 28 s (12 atoms, 70 k-points, 6 steps) to 82 s (30 atoms, 36 k-points, 9 steps) on 16 vCPUs (AMD EPYC), summing to 2.6 min.", "r²SCAN single point, 5 runs: from 11 s (6 atoms, 1,694 k-points) to 50 s (36 atoms, 64 k-points, cell with vacuum) on 16 vCPUs (AMD EPYC), summing to 2.3 min.", "r²SCAN single point (12 atoms, 154 k-points, cell with vacuum): 80 s on 4 vCPUs (AMD EPYC).", "Together these used 2.2 vCPU-hours.", "These runs were for 3 cuts of its faces together."]}}